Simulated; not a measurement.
{"formula": "TiMo3As4", "space_group": "Pm", "property": "optical response and colour of a metal", "method": {"name": "r²SCAN", "program": "dft", "known_error": "In our tests on 21 metals, its reflectance near 633 nm missed the measured one by 4 percentage points in the median, but by 19 to 28 in copper, TiN and AuAl₂, and in an earlier test by 38 in VN."}, "notes": ["The spectrum is that of independent particles, without local fields or spin–orbit coupling. The free electrons' damping isn't calculated, but taken as 0.1 eV. The transitions between bands are smeared by 0.1 eV, and their lifetimes, which would smooth peaks and dips, are left out.", "A reflectance is a flat surface's at normal incidence, and the colour is that of its mirror reflection in daylight. They and ε are means over polarisations. The film is free-standing and has that mean ε, and the sunlight is AM1.5G. The sphere is far smaller than the wavelength, and a value for a range is a mean over photon energy.", "The lowest plasmon is taken as the first energy at which ε₁ rises through zero with an ε₂ under 2, or under 5 if that zero is sharp. The strongest peak of energy loss can lie far higher. Over 8 eV ε₁ often grazes zero, so the plasmon can be many eV wide, and another zero could have counted. Its energy hasn't been tested against measurement."], "structure": {"cell": {"a": 6.033, "b": 3.415, "c": 6.399, "beta": 90.41}, "sites": [["Ti", "1a", 0, 0, 0], ["Mo", "1a", 0.4919, 0, 0.1296], ["Mo", "1b", 0.4795, 0.5, 0.4985], ["Mo", "1b", 0.976, 0.5, 0.6321], ["As", "1a", 0.1842, 0, 0.3925], ["As", "1a", 0.6826, 0, 0.745], ["As", "1b", 0.3007, 0.5, 0.8798], ["As", "1b", 0.7909, 0.5, 0.2393]], "relaxed_in": "r²SCAN", "starting_structure": "a calculated one, made by putting other elements into a structure from the Materials Project or the Crystallography Open Database and relaxing it with the learned potential PET-OMat"}, "values": {"unscreened_plasma_energy_of_free_electrons_eV": 2.62, "least_unscreened_plasma_energy_over_polarisations_eV": 2.18, "polarisation_of_plasmon_and_onset": "in the direction in which the crystal conducts best", "lowest_plasmon_eV": 21.29, "interband_onset_eV": null, "reflectance_percent": {"450 nm": 47, "550 nm": 46, "633 nm": 50, "650 nm": 50}, "permittivity_at_633_nm": {"ε1": 5.1, "ε2": 19}, "interband_ε2": {"0.5 eV": 46, "0.75 eV": 38, "1 eV": 27, "1.25 eV": 30, "1.5 eV": 28, "2 eV": 19, "3 eV": 16, "5 eV": 14}, "colour_CIELAB": {"L*": 74, "a*": 3, "b*": 1, "C*": 3}, "sunlight_absorbed_by_an_opaque_piece_percent": 47, "daylight_through_a_10_nm_film_percent": 26, "width_of_hyperbolic_range_eV": 0.0, "absorption_of_a_small_sphere_in_water_um2_per_um3": {"400 to 700 nm": 12, "700 to 1350 nm": 4.5}, "mean_interband_ε2_from_800_to_2500_nm": 33}, "ground_state": {"method": "r²SCAN", "program": "dft", "energy_above_hull_meV_per_atom": 26, "magnetic_order": "none"}, "notes_on_the_results": {"notes": ["The free electrons' plasma energy is 2.62 eV (3.1 along b, 2.5 at 24° from a and 2.2 at 24° from c). The plasmon is given for light polarised in the direction in which the crystal conducts best. That polarisation's ε₁ first rises through zero at 0.59 eV, but with an ε₂ of 42 that is too damped to count as a plasmon. The lowest zero that is sharp, or has little loss, is the plasmon at 21.29 eV.", "For light polarised in the direction in which the crystal conducts best, the ε₂ of the transitions between bands is already over 1 at 0.3 eV, the lowest energy that is looked at, so no onset is given. A clear window, in which it stays under 1 just above the plasmon, is looked for only where the plasmon lies under 5 eV.", "The absorption of a small sphere of it in water has no strong, clear peak between 0.5 and 5 eV, but rises to 35 μm² per μm³ by 5 eV. The sphere's plasmon needs ε₁ near −3.5 and a small ε₂.", "From 4.92 eV to 5.65 eV, ε₁ is negative for one polarisation and positive for another, and that is the widest of several such stretches. But to count as hyperbolic it has to be larger in size than ε₂ in both, and no such range is 0.05 eV wide. Within that stretch it comes nearest at 5.36 eV, where ε is −2.7 + 15i at 4° from a and 2.0 + 13i nearly perpendicular to the ab plane."]}, "run_times": {"this_property": ["r²SCAN single point with independent-particle optics (8 atoms, 450 k-points, 225-point k-mesh for the optics, 118 bands, k·p interpolation between the k-points): 1.9 min on 4 vCPUs (AMD EPYC)."]}}